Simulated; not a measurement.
{"formula": "BaZnSn2F8", "space_group": "P-1", "property": "dielectric response", "method": {"name": "r²SCAN perturbation theory for the field, and r²SCAN+rVV10 finite displacements for the vibrations, at 0 K", "program": "dft", "known_error": "In our tests against measurements, in r²SCAN, electronic permittivities of main-group and closed-shell compounds were typically 4% too high (65 crystals), and static ones from 20 to 40 were 16% off (20, mostly measured at room temperature)."}, "notes": ["The indices and the reflectance, at normal incidence, hold well below the gap and above the vibrations, and the polarisability is by Clausius and Mossotti's relation. A single permittivity is a mean over directions, and the single index and the reflectance follow from the mean electronic permittivity. The principal indices are listed lowest first, and the birefringence is their spread.", "Tensors have x along a and y in the plane of a and b, and a Born tensor is that of the atom at its site's listed position, with a row for each direction of the field. An element's sites are numbered in the structure's order.", "The listed frequencies are harmonic, at Γ and transverse, with each degenerate set given once. Stability away from Γ wasn't calculated.", "The values leave out spin–orbit coupling.", "The remaining notes are on the crystal's structure and ground state.", "The gap of a halide in r²SCAN+rVV10 is typically 25 to 35% too narrow, by our tests."], "caution": "The crystal's structure or ground state is in some doubt; see the notes after the results.", "values": {"static_permittivity": 33.5, "electronic_permittivity": 3.05, "ionic_permittivity": 30.4, "refractive_index": 1.75, "principal_refractive_indices": [1.698, 1.733, 1.807], "birefringence": 0.108, "reflectance_below_the_gap": 0.074, "electronic_polarisability_Å3_per_formula_unit": 17.8, "static_permittivity_tensor": [[50.4, 6.9, -11.0], [6.9, 16.5, 8.3], [-11.0, 8.3, 33.5]], "electronic_permittivity_tensor": [[3.03, -0.05, 0.09], [-0.05, 2.9, -0.02], [0.09, -0.02, 3.22]], "born_charges_e": [{"site": "Ba", "mean": 2.8, "tensor": [[2.61, 0.05, 0.1], [0.12, 2.73, -0.15], [0.05, -0.13, 3.08]]}, {"site": "Zn", "mean": 2.22, "tensor": [[2.02, -0.21, -0.17], [-0.43, 2.49, 0.18], [-0.25, 0.08, 2.13]]}, {"site": "Sn", "mean": 3.16, "tensor": [[3.24, -0.09, -0.01], [0, 3.15, 0.04], [0.01, -0.04, 3.1]]}, {"site": "F1", "mean": -1.36, "tensor": [[-1.12, -0.06, 0.04], [0, -1.48, -0.07], [0.06, -0.18, -1.47]]}, {"site": "F2", "mean": -1.52, "tensor": [[-2.48, 0.22, -0.14], [0.12, -1.2, 0.11], [-0.14, 0.23, -0.88]]}, {"site": "F3", "mean": -1.29, "tensor": [[-1.13, 0.04, 0.26], [0.09, -1.81, -0.13], [0.24, -0.14, -0.94]]}, {"site": "F4", "mean": -1.51, "tensor": [[-0.83, -0.04, -0.11], [-0.06, -1.28, 0.03], [-0.08, 0.17, -2.41]]}], "infrared_active_frequencies_cm-1": [31, 50, 54, 91, 105, 119, 144, 163, 181, 200, 205, 221, 264, 274, 285, 343, 402, 439], "permittivity_that_each_adds": [11.5, 3.55, 4.78, 3.6, 0.38, 0.75, 1.85, 0.84, 0.88, 0.09, 0.49, 0.05, 0.56, 0.51, 0.23, 0.34, 0.03, 0.05], "other_optical_frequencies_cm-1": [66, 78, 107, 137, 143, 172, 179, 212, 227, 270, 279, 315, 341, 373, 433], "highest_polar_longitudinal_frequency_cm-1": 477}, "structure": {"cell": {"a": 4.446, "b": 6.038, "c": 7.099, "alpha": 93.69, "beta": 75.26, "gamma": 91.35}, "sites": [["Ba", "1a", 0, 0, 0], ["Zn", "1b", 0, 0, 0.5], ["Sn", "2i", 0.3939, 0.5768, 0.2871], ["F", "2i", 0.0586, 0.766, 0.6608], ["F", "2i", 0.0573, 0.2865, 0.7211], ["F", "2i", 0.4212, 0.9409, 0.3227], ["F", "2i", 0.4898, 0.2873, 1.0001]], "relaxed_in": "r²SCAN+rVV10", "starting_structure": "a calculated one from the Alexandria database"}, "ground_state": {"method": "r²SCAN+rVV10", "program": "dft", "energy_above_hull_meV_per_atom": 74, "magnetic_order": "none"}, "notes_on_the_results": {"notes": ["Light that passes straight through the layers has indices of 1.729 and 1.806, which differ by 0.077.", "For a field straight across the layers the static permittivity is 17.5. Of the 30.4 that the ions add to the mean permittivity, 11.5 comes from the vibration at 31 cm⁻¹ (kinetic energy 47% Zn, 23% Ba and 23% F), 4.78 from that at 54 cm⁻¹ (40% Ba, 20% F, 20% Sn and 19% Zn) and 3.60 from that at 91 cm⁻¹ (58% F, 18% Sn and 16% Ba). The polar vibrations' mean frequency, weighted by what each adds and taken over inverse squares, is 44 cm⁻¹.", "The lowest optical vibration's kinetic energy is 47% Zn, 23% Ba and 23% F, and the highest one's 69% F and 30% Zn.", "The structure's symmetry forbids piezoelectricity.", "The remaining notes are on the crystal's structure and ground state.", "The crystal's relaxation moved far from the starting structure."]}, "run_times": {"this_property": ["r²SCAN+rVV10 finite-difference Γ-point phonons with their ground state (12 atoms, 54 k-points): 53 s on 16 vCPUs (AMD EPYC).", "r²SCAN DFPT permittivity and Born charges with their ground state (12 atoms, 54 k-points, further k-points of its own for the field's response): 20 s on 16 vCPUs (AMD EPYC).", "Together these used 19 vCPU-minutes."]}}